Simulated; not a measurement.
{"formula": "RbFe2SnBr8", "space_group": "P1", "property": "Bader charges", "method": {"name": "r²SCAN+U+rVV10 (U = 2.5 eV on Fe), with Bader's analysis of the density", "program": "our DFT code", "known_error": "In our tests on over 100 crystals, our DFT code's and VASP's mean charges of an element differed by 0.01 e in the median, and by about 0.3 e at most, in perchlorates, where our DFT code's match a calculation with all the electrons."}, "notes": ["Sites are numbered by element in the order of the structure's list, and are given only where an element's atoms differ by 0.05 e or more.", "A Bader charge is not an oxidation state: in a salt it's usually smaller, and in an alloy it also counts how the atoms share the space.", "Our own script averages the atoms' charges, and gives any maximum of the density on a bond between two like atoms of a non-metal or metalloid to those atoms.", "The values leave out spin–orbit coupling.", "The remaining notes are on the crystal's structure and ground state.", "In our tests on five chlorides and bromides, the gap in r²SCAN with a U was up to 1.5 eV too narrow.", "r²SCAN+U+rVV10 can choose the wrong magnetic order, or give one to a crystal that really has none.", "With a U, an order of the d orbitals can distort a crystal far more than it really does."], "values": {"mean_charges_e": {"Rb": 0.87, "Fe": 1.31, "Sn": 1.21, "Br": -0.59}, "charges_of_unlike_sites_e": {"Fe1": 1.2, "Fe2": 1.41, "Br1": -0.62, "Br2": -0.55, "Br3": -0.67, "Br4": -0.59, "Br5": -0.54, "Br6": -0.57, "Br7": -0.6, "Br8": -0.55}, "mean_basin_volumes_Å3": {"Rb": 29.8, "Fe": 13.2, "Sn": 24.7, "Br": 39.1}}, "structure": {"cell": {"a": 6.228, "b": 6.507, "c": 11.133, "alpha": 87.2, "beta": 86.32, "gamma": 63.47}, "sites": [["Rb", "1a", 0, 0, 0], ["Fe", "1a", 0.2313, 0.3539, 0.2563], ["Fe", "1a", 0.6454, 0.5878, 0.7432], ["Sn", "1a", 0.8907, 0.057, 0.4724], ["Br", "1a", 0.1578, 0.753, 0.2838], ["Br", "1a", 0.2698, 0.9015, 0.7165], ["Br", "1a", 0.3933, 0.2251, 0.0588], ["Br", "1a", 0.4635, 0.0669, 0.4127], ["Br", "1a", 0.5992, 0.2491, 0.7283], ["Br", "1a", 0.7646, 0.6022, 0.9373], ["Br", "1a", 0.8177, 0.3804, 0.2831], ["Br", "1a", 0.9361, 0.5739, 0.5919]], "relaxed_in": "r²SCAN+U+rVV10 (U = 2.5 eV on Fe)", "starting_structure": "a calculated one from the Alexandria database"}, "ground_state": {"method": "r²SCAN+U+rVV10", "program": "our DFT code", "energy_above_hull_meV_per_atom": 104, "magnetic_order": "antiferromagnetic"}, "notes_on_the_results": {"notes": ["The basins leave out 2% of the cell, where the density is under 0.001 electrons per bohr³.", "The remaining notes are on the crystal's structure and ground state.", "The crystal's relaxation began in space group P-3 with 12 atoms in the primitive cell, and didn't keep that symmetry."]}, "run_times": {"this_property": ["Our DFT code, r²SCAN+U+rVV10 single point with Bader charges (24 atoms, 54 k-points, spin-polarised): 2.8 min on 16 vCPUs (Intel Xeon)."]}}